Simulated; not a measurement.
{"step": "ZrCl4* → ZrCl3* + Cl*", "face": "ZrSi₂(021)", "about": "Part of a network of reactions for the thermal atomic layer deposition of ZrSi2 on itself. The slab was cut from the crystal at rev-vdW-DF2's lattice (a = 3.698, b = 14.789, c = 3.674 Å), and is 8.9 Å thick, with its lowest 56% of atoms held and Si outermost. In rev-vdW-DF2 it had the lowest surface energy, by only 2.8%, of 36 endings of 9 low-index faces that aren't polar, each in its smallest cell, at chemical potentials midway between those of the film's equilibria with its two neighbouring solids. In rev-vdW-DF2's tests of this slab with Cl, CO and an adatom, a finer k-mesh than the energies' moved an energy of adsorption by up to 0.02 eV (1.3%), a wider cell (where the site was the same) by 0.03 eV (2.3%), and more held layers by 0.10 eV (7.1%), where the percentages are of those energies' mean size. By rev-vdW-DF2's static energies this ending would take up more Si even at the film's Si-poor limit, so a lone fragment here binds to a face that would probably be partly covered.", "method": "Plane-wave PAW DFT in our DFT code. rev-vdW-DF2 made the structures and vibrations, from starts that learned potentials proposed, and r²SCAN+rVV10, optB88-vdW and RPBE are single points on those structures. optB88-vdW is close kin to rev-vdW-DF2, so their agreement shows little, and RPBE has no dispersion, so it binds large fragments too weakly. A star marks what is adsorbed. Each fragment is alone in its cell on a clean face, where a film that grows is crowded and rough. Energies are electronic, with no zero-point energy unless they say so. The slab is Zr18Si36, with its lowest 30 atoms held, in a cell of 0.92 nm² by 25 Å, with a dipole correction. Its k-mesh is 2×2 shifted for structures and 3×3 for energies, which are extrapolated from a Gaussian smearing of 0.2 eV. Each energy had a search for lower electronic states. rev-vdW-DF2's also tested for a magnet, and the other methods have spin only where it found one. Wavenumbers are with the slab held still, so by the reduced mass the stretch of a bond to one of its atoms is too low, by up to about half where that atom is much the lighter. Reactants and products are each at their lowest found, and apart, from runs that aren't among those timed here. For a metal complex that any cycle doses, a whole silane, H2, O2, O3 and N2O, that is only among the forms in which it lands from the gas. Free molecules and solids were relaxed in rev-vdW-DF2 too, in cells and meshes of their own, and each method has one cutoff for them and the slab. Atoms count as bonded within 1.22 times the sum of their covalent radii plus 0.1 Å, and hollows of different stacking aren't told apart.", "search": "The learned potential PET-MAD began 18 scans and 40 guesses with the bonds half made, and refined the lowest, which it also tried at 24 other places. Another learned potential climbed from 32 copies of the lowest tops. DFT tried 2 of the lowest paths, and a lower one may exist. Moves between sites and conformers are taken to be faster than the step. One calculator jumped between all these structures, which is the likely cause of any warning on its trajectory's energy.", "known_errors": ["Against 15 barriers of small molecules on Ru, Rh, Ir and NiAl, derived from measurements (three are those of functionals that match molecular beams, one of them RPBE), the mean absolute error was 0.41 eV (46% of the mean size) in rev-vdW-DF2, 0.50 (55%) in r²SCAN+rVV10, 0.35 (39%) in optB88-vdW and 0.16 (18%) in RPBE. On average rev-vdW-DF2 put the 7 from the gas 0.56 eV (77%) too low, the 5 splittings on the surface 0.29 eV (31%) too low and the 3 recombinations 0.28 eV (22%) too high. In rev-vdW-DF2, 29 differences between them of over 0.2 eV (0.87 on average) were 58% off, and 86% had the right sign. So rev-vdW-DF2 missed our pass mark (0.2 eV and 25%, with differences under 50% off and 85% right in sign). RPBE met it. Trends between faces are barely tested. No measured case had a halogen, a precursor or a large ligand, or was on Mo or a silicide.", "In all 26 whole reactions that were checked against tabulated enthalpies (of metal halides, carbonyls and RuO₄), all four methods put the way from the gaseous precursor to the film too far uphill, by a mean 1.6 to 1.9 eV a molecule (47% to 57% of the mean size). Their spread doesn't show this error, and how it's shared among the steps is unknown.", "A random 162 steps were searched again on PET-MAD alone, about three times as hard and from another seed. In rev-vdW-DF2 its top was over 0.1 eV lower (about 14% of a typical barrier) in 24, and that much higher in 11. Only 10 of the lower ones were converged saddles that lead to the products, and those were at most 0.5 eV lower.", "As a test of the program alone, VASP made r²SCAN+rVV10 single points on the same structures for 1099 steps of smaller fragments without spin. Its barriers differed from our DFT code's by a mean 0.004 eV (0.6% of their mean size), and by at most 0.03."], "outcome": "The top is a saddle that was converged on DFT's forces, with a negative curvature along its mode. DFT relaxations from its two sides gave the structures before and after it. Those could stop at 0.05 eV/Å, so either may be a shelf and no true minimum.", "top_above_the_reactants_eV": {"rev-vdW-DF2": 0.21, "r²SCAN+rVV10": 0.05, "optB88-vdW": 0.15, "RPBE": -0.02, "range": "0.23 eV, 214% of their mean size (0.16 eV without RPBE)"}, "top_above_the_free_molecule_eV": {"rev-vdW-DF2": -1.43, "r²SCAN+rVV10": -1.59, "optB88-vdW": -1.47, "RPBE": 0.0, "range": "1.59 eV, 142% of their mean size (0.16 eV without RPBE)", "signs": "too near zero to tell"}, "reaction_energy_eV": {"rev-vdW-DF2": -0.67, "r²SCAN+rVV10": -0.8, "optB88-vdW": -0.62, "RPBE": -0.74, "range": "0.18 eV, 25% of their mean size (0.18 eV without RPBE)", "signs": "agree"}, "rates": {"about": "By transition-state theory, at kT/h over the highest in free energy of the top and the two sides, with no tunnelling, diffusion or count of equivalent paths. Where two fragments meet, a constant is per site, and is to be multiplied by both coverages. The adsorbate's atoms vibrate harmonically on a rigid slab, with imaginary modes and those under 50 cm⁻¹ raised to that, which understates the entropy of what is loosely bound.", "°C": [200, 300, 400], "forward": {"rev-vdW-DF2_zero_point_change_to_the_top_eV": -0.01, "rev-vdW-DF2_prefactor_over_the_top_at_300_°C_per_s": "1.7e+13", "log10_rate_constant_per_s": {"rev-vdW-DF2": [11.1, 11.5, 11.8], "r²SCAN+rVV10": [12.8, 12.9, 13.0], "optB88-vdW": [11.8, 12.1, 12.3], "RPBE": [13.0, 13.1, 13.1], "range": [1.9, 1.6, 1.3], "range_without_RPBE": [1.7, 1.4, 1.2]}}, "backward": {"rev-vdW-DF2_zero_point_change_to_the_top_eV": -0.01, "rev-vdW-DF2_prefactor_over_the_top_at_300_°C_per_s": "7.0e+12", "log10_rate_constant_per_s": {"rev-vdW-DF2": [3.5, 5.2, 6.3], "r²SCAN+rVV10": [3.9, 5.5, 6.6], "optB88-vdW": [4.7, 6.1, 7.1], "RPBE": [4.6, 6.1, 7.1], "range": [1.2, 0.9, 0.8], "range_without_RPBE": [1.2, 0.9, 0.8]}}, "from_the_gas": {"about": "Of an ideal gas that is trapped at every collision, and then either leaves or takes this step, on 15 sites a nm².", "collisions_per_site_and_s_at_10_Pa": [5300.0, 4800.0, 4400.0], "log10_chance_per_collision": {"rev-vdW-DF2": [0.0, 0.0, 0.0], "r²SCAN+rVV10": [0.0, 0.0, 0.0], "optB88-vdW": [0.0, 0.0, 0.0], "RPBE": [-5.7, -5.3, -5.1], "range": [5.7, 5.3, 5.1], "range_without_RPBE": [0.0, 0.0, 0.0]}}}, "in_rev-vdW-DF2": {"apart": {"ZrCl4*": "Zr to 3 Si and 3 Zr; Cl to 1 Zr (×3)", "ZrCl3*": "Zr to 3 Si and 3 Zr; Cl to 1 Zr (×2)", "Cl*": "Cl to 1 Si and 1 Zr"}, "along_the_path": {"before": {"eV_against_the_top_on_the_structures_mesh": 0.0, "parting_Zr1–Cl4_Å": 2.92, "bonded": "Zr to 1 Si and 1 Zr; Cl to 1 Zr; Cl to 1 Si and 1 Zr"}, "top": {"eV_against_the_top_on_the_structures_mesh": 0.0, "parting_Zr1–Cl4_Å": 3.19, "bonded": "Zr to 1 Si; Cl to 1 Zr; Cl to 1 Si and 1 Zr"}, "after": {"eV_against_the_top_on_the_structures_mesh": -0.04, "parting_Zr1–Cl4_Å": 4.07, "bonded": "Zr to 1 Si; Cl to 1 Zr; Cl to 1 Si and 1 Zr"}}, "at_the_top": {"bonds_to_the_slab_Å": {"Zr1–Si(s)": [2.58], "Cl3–Zr(s)": [2.98], "Cl4–Si(s)": [2.26], "Cl4–Zr(s)": [2.7]}, "own_bonds_Å": {"Zr1–Cl2": 2.38, "Zr1–Cl3": 2.41, "Zr1–Cl5": 2.33}, "bader_charge_e": -0.63, "bader_charges_e": {"Zr1": 1.95, "Cl2": -0.63, "Cl3": -0.65, "Cl4": -0.72, "Cl5": -0.57}, "work_function_eV": {"clean": 4.95, "with_it": 5.0}, "d_band_centre_of_the_bonded_atoms_when_clean_eV": 1.31, "largest_move_of_a_slab_atom_Å": 0.32, "wavenumbers_cm-1": "18i 38 46 59 71 79 92 113 122 166 176 245 318 363 379", "structure_Å": "Zr1 0.00 0.00 1.87; Cl2 0.48 -2.21 2.62; Cl3 -1.83 1.57 2.01; Cl4 -2.53 -1.81 1.15; Cl5 1.74 1.24 2.81; Si(s) 0.51 0.39 -0.63; Zr(s) -1.80 1.93 -0.95; Zr(s) -3.86 -1.12 -1.09; Si(s) -1.52 -2.70 -0.66"}}, "run_times": ["a search for a fragment's poses with the learned potential PET-MAD (59 atoms): 1,028 s on 16 vCPUs (Intel Xeon).", "a search for a step's saddles with the learned potential PET-MAD (59 atoms): 390 s on 16 vCPUs (AMD EPYC).", "rev-vdW-DF2 search for a saddle and its ends in our DFT code, with the learned potential PET-MAD choosing the steps (59 atoms): 636 s on 16 vCPUs (AMD EPYC).", "rev-vdW-DF2 relaxation of a slab in our DFT code (54 atoms): 18 s on 16 vCPUs (AMD EPYC).", "rev-vdW-DF2 single point on a slab in our DFT code, with a search for lower electronic states, 3 runs (54 to 59 atoms): 11 to 110 s each on 16 vCPUs (AMD EPYC, Intel Xeon).", "r²SCAN+rVV10 single point on a slab in our DFT code, with a search for lower electronic states, 2 runs (54 to 59 atoms): 48 to 105 s each on 16 vCPUs (AMD EPYC, Intel Xeon).", "optB88-vdW single point on a slab in our DFT code, with a search for lower electronic states, 2 runs (54 to 59 atoms): 47 to 50 s each on 16 vCPUs (Intel Xeon).", "RPBE single point on a slab in our DFT code, with a search for lower electronic states, 2 runs (54 to 59 atoms): 16 s each on 16 vCPUs (AMD EPYC).", "searches for saddles and their ends with a learned potential, and not DFT (59 atoms): 22 s on one shared H100.", "rev-vdW-DF2 force constants of an adsorbate by finite differences in our DFT code (59 atoms): 199 s on 16 vCPUs (AMD EPYC)."]}